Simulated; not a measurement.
{"series": "added X (1.6 per nm², or 1/4 for each (1×1) cell of the unreconstructed face), on bare Ge(100), with buckled dimers (p(2×2))", "what_changes": "the halogen X", "about": "These values are gathered from the members' own records, and the series may have further members that aren't given here. A pair of members is compared in the methods that have both. The methods disagree on it if two put it in opposite orders, each by more than any stated margin, and it's otherwise too close to tell if one is within that margin. Signs are counted likewise. A percentage is null where the mean size is within the margin. Agreement between methods doesn't show that they're right.", "quantities": [{"quantity": "the mean energy of 1/2 X₂(g) → X(surface), in eV", "methods_and_checks": ["r²SCAN+rVV10, on the lowest structures that a search on learned potentials and DFT's relaxations found. A mean or a change counts from the starting surface. RPBE, rev-vdW-DF2 and HSE06 are single points on the r²SCAN+rVV10 structures and lattice, and of those only rev-vdW-DF2 has dispersion. The cell keeps the untreated lattice, so a modified layer can be strained. Energies have no zero-point, thermal or spin–orbit terms, and none is a barrier. Against measurements, r²SCAN+rVV10 overbound atoms on metals by a mean 12% of their bonds (28% for halogens), where RPBE erred by 5%, and its shifts of levels were off by 38%. Both missed our marks. No binding energy was checked on a semiconductor."], "members": [{"member": "F", "note": "The added atoms lie on the surface, and break none of its back bonds.", "r²SCAN+rVV10": -3.81, "RPBE": -3.38, "rev-vdW-DF2": -3.54, "HSE06": -3.71}, {"member": "Cl", "note": "The added atoms lie on the surface, and break none of its back bonds.", "r²SCAN+rVV10": -2.27, "RPBE": -1.83, "rev-vdW-DF2": -2.02, "HSE06": -2.1}, {"member": "Br", "note": "The added atoms lie on the surface, and break none of its back bonds.", "r²SCAN+rVV10": -2.02, "RPBE": -1.55, "rev-vdW-DF2": -1.78, "HSE06": -1.84}, {"member": "I", "note": "The added atoms lie on the surface, and break none of its back bonds.", "r²SCAN+rVV10": -1.69, "RPBE": -1.19, "rev-vdW-DF2": -1.48, "HSE06": -1.48}], "agreement": {"margin": 0.03, "all methods": {"on_each_member's_sign": {"agree": 4, "disagree": 0}, "on_each_pair's_order": {"agree": 6, "disagree": 0}}, "RPBE against r²SCAN+rVV10": {"on_each_member's_sign": {"agree": 4, "disagree": 0}, "on_each_pair's_order": {"agree": 6, "disagree": 0}, "mean_difference": 0.46, "mean_absolute_difference_as_percent_of_the_mean_size": 18.8, "mean_absolute_difference_in_changes_between_members_as_percent_of_their_mean_size": 3.6}, "rev-vdW-DF2 against r²SCAN+rVV10": {"on_each_member's_sign": {"agree": 4, "disagree": 0}, "on_each_pair's_order": {"agree": 6, "disagree": 0}, "mean_difference": 0.242, "mean_absolute_difference_as_percent_of_the_mean_size": 9.9, "mean_absolute_difference_in_changes_between_members_as_percent_of_their_mean_size": 2.9}, "HSE06 against r²SCAN+rVV10": {"on_each_member's_sign": {"agree": 4, "disagree": 0}, "on_each_pair's_order": {"agree": 6, "disagree": 0}, "mean_difference": 0.165, "mean_absolute_difference_as_percent_of_the_mean_size": 6.7, "mean_absolute_difference_in_changes_between_members_as_percent_of_their_mean_size": 5.1}}}, {"quantity": "the rise of the vacuum level over the slab's inside, in eV", "methods_and_checks": ["r²SCAN+rVV10, on the lowest structures that a search on learned potentials and DFT's relaxations found. A mean or a change counts from the starting surface. RPBE, rev-vdW-DF2 and HSE06 are single points on the r²SCAN+rVV10 structures and lattice, and of those only rev-vdW-DF2 has dispersion. The cell keeps the untreated lattice, so a modified layer can be strained. Energies have no zero-point, thermal or spin–orbit terms, and none is a barrier. Against measurements, r²SCAN+rVV10 overbound atoms on metals by a mean 12% of their bonds (28% for halogens), where RPBE erred by 5%, and its shifts of levels were off by 38%. Both missed our marks. No binding energy was checked on a semiconductor."], "members": [{"member": "F", "r²SCAN+rVV10": 0.57, "RPBE": 0.56, "rev-vdW-DF2": 0.57, "HSE06": 0.61}, {"member": "Cl", "r²SCAN+rVV10": 0.51, "RPBE": 0.53, "rev-vdW-DF2": 0.53, "HSE06": 0.55}, {"member": "Br", "r²SCAN+rVV10": 0.46, "RPBE": 0.47, "rev-vdW-DF2": 0.47, "HSE06": 0.5}, {"member": "I", "r²SCAN+rVV10": 0.37, "RPBE": 0.39, "rev-vdW-DF2": 0.39, "HSE06": 0.42}], "agreement": {"margin": 0.03, "all methods": {"on_each_member's_sign": {"agree": 4, "disagree": 0}, "on_each_pair's_order": {"agree": 5, "disagree": 0, "too_close_to_tell": 1}}, "RPBE against r²SCAN+rVV10": {"on_each_member's_sign": {"agree": 4, "disagree": 0}, "on_each_pair's_order": {"agree": 5, "disagree": 0, "too_close_to_tell": 1}, "mean_difference": 0.01, "mean_absolute_difference_as_percent_of_the_mean_size": 3.1, "mean_absolute_difference_in_changes_between_members_as_percent_of_their_mean_size": 15.4}, "rev-vdW-DF2 against r²SCAN+rVV10": {"on_each_member's_sign": {"agree": 4, "disagree": 0}, "on_each_pair's_order": {"agree": 6, "disagree": 0}, "mean_difference": 0.0125, "mean_absolute_difference_as_percent_of_the_mean_size": 2.6, "mean_absolute_difference_in_changes_between_members_as_percent_of_their_mean_size": 10.8}, "HSE06 against r²SCAN+rVV10": {"on_each_member's_sign": {"agree": 4, "disagree": 0}, "on_each_pair's_order": {"agree": 6, "disagree": 0}, "mean_difference": 0.0425, "mean_absolute_difference_as_percent_of_the_mean_size": 8.9, "mean_absolute_difference_in_changes_between_members_as_percent_of_their_mean_size": 4.6}}}, {"quantity": "the energy to take off GeX(g), in eV", "methods_and_checks": ["r²SCAN+rVV10. Each value is one local removal from the lowest structure that a search found, with ligands from within 5 Å. What stays behind was only relaxed, so a value is an upper bound, and can jump by several eV between members with the atom that was within reach and how well its hole heals. All the methods share those structures, so their agreement doesn't make such a jump a trend in etching. None has been checked against a measurement. RPBE, rev-vdW-DF2 and HSE06 are single points on the r²SCAN+rVV10 structures and lattice, and of those only rev-vdW-DF2 has dispersion. The cell keeps the untreated lattice, so a modified layer can be strained. Energies have no zero-point, thermal or spin–orbit terms, and none is a barrier."], "members": [{"member": "F", "note": "Bonds cut: 3 Ge–Ge. It had 1 of its 1 ligand already. Its own record lists a doubt.", "r²SCAN+rVV10": 4.34, "RPBE": 3.18, "rev-vdW-DF2": 3.55, "HSE06": 4.21}, {"member": "Cl", "note": "Bonds cut: 3 Ge–Ge. It had 1 of its 1 ligand already. Its own record lists a doubt.", "r²SCAN+rVV10": 4.48, "RPBE": 3.22, "rev-vdW-DF2": 3.72, "HSE06": 4.28}, {"member": "Br", "note": "Bonds cut: 3 Ge–Ge. It had 1 of its 1 ligand already.", "r²SCAN+rVV10": 4.4, "RPBE": 3.26, "rev-vdW-DF2": 3.75, "HSE06": 4.15}, {"member": "I", "note": "Bonds cut: 3 Ge–Ge. It had 1 of its 1 ligand already.", "r²SCAN+rVV10": 4.27, "RPBE": 3.12, "rev-vdW-DF2": 3.68, "HSE06": 3.99}], "agreement": {"margin": 0.03, "all methods": {"on_each_member's_sign": {"agree": 4, "disagree": 0}, "on_each_pair's_order": {"agree": 3, "disagree": 3}}, "RPBE against r²SCAN+rVV10": {"on_each_member's_sign": {"agree": 4, "disagree": 0}, "on_each_pair's_order": {"agree": 5, "disagree": 1}, "mean_difference": -1.18, "mean_absolute_difference_as_percent_of_the_mean_size": 26.9, "mean_absolute_difference_in_changes_between_members_as_percent_of_their_mean_size": 53.6}, "rev-vdW-DF2 against r²SCAN+rVV10": {"on_each_member's_sign": {"agree": 4, "disagree": 0}, "on_each_pair's_order": {"agree": 4, "disagree": 1, "too_close_to_tell": 1}, "mean_difference": -0.698, "mean_absolute_difference_as_percent_of_the_mean_size": 16.0, "mean_absolute_difference_in_changes_between_members_as_percent_of_their_mean_size": 102.9}, "HSE06 against r²SCAN+rVV10": {"on_each_member's_sign": {"agree": 4, "disagree": 0}, "on_each_pair's_order": {"agree": 5, "disagree": 1}, "mean_difference": -0.215, "mean_absolute_difference_as_percent_of_the_mean_size": 4.9, "mean_absolute_difference_in_changes_between_members_as_percent_of_their_mean_size": 72.5}}}, {"quantity": "the energy to take off GeX₂(g), in eV", "methods_and_checks": ["r²SCAN+rVV10. Each value is one local removal from the lowest structure that a search found, with ligands from within 5 Å. What stays behind was only relaxed, so a value is an upper bound, and can jump by several eV between members with the atom that was within reach and how well its hole heals. All the methods share those structures, so their agreement doesn't make such a jump a trend in etching. None has been checked against a measurement. RPBE, rev-vdW-DF2 and HSE06 are single points on the r²SCAN+rVV10 structures and lattice, and of those only rev-vdW-DF2 has dispersion. The cell keeps the untreated lattice, so a modified layer can be strained. Energies have no zero-point, thermal or spin–orbit terms, and none is a barrier."], "members": [{"member": "F", "note": "Bonds cut: 3 Ge–Ge and 1 Ge–F. It had 1 of its 2 ligands, and took 1 from other atoms.", "r²SCAN+rVV10": 3.29, "RPBE": 1.86, "rev-vdW-DF2": 2.33, "HSE06": 3.03}, {"member": "Cl", "note": "Bonds cut: 3 Ge–Ge and 1 Ge–Cl. It had 1 of its 2 ligands, and took 1 from other atoms.", "r²SCAN+rVV10": 3.84, "RPBE": 2.21, "rev-vdW-DF2": 2.89, "HSE06": 3.48}, {"member": "Br", "note": "Bonds cut: 3 Ge–Ge and 1 Ge–Br. It had 1 of its 2 ligands, and took 1 from other atoms.", "r²SCAN+rVV10": 3.98, "RPBE": 2.28, "rev-vdW-DF2": 3.03, "HSE06": 3.58}, {"member": "I", "note": "Bonds cut: 3 Ge–Ge and 1 Ge–I. It had 1 of its 2 ligands, and took 1 from other atoms.", "r²SCAN+rVV10": 4.22, "RPBE": 2.39, "rev-vdW-DF2": 3.25, "HSE06": 3.74}], "agreement": {"margin": 0.03, "all methods": {"on_each_member's_sign": {"agree": 4, "disagree": 0}, "on_each_pair's_order": {"agree": 6, "disagree": 0}}, "RPBE against r²SCAN+rVV10": {"on_each_member's_sign": {"agree": 4, "disagree": 0}, "on_each_pair's_order": {"agree": 6, "disagree": 0}, "mean_difference": -1.65, "mean_absolute_difference_as_percent_of_the_mean_size": 43.0, "mean_absolute_difference_in_changes_between_members_as_percent_of_their_mean_size": 43.3}, "rev-vdW-DF2 against r²SCAN+rVV10": {"on_each_member's_sign": {"agree": 4, "disagree": 0}, "on_each_pair's_order": {"agree": 6, "disagree": 0}, "mean_difference": -0.957, "mean_absolute_difference_as_percent_of_the_mean_size": 25.0, "mean_absolute_difference_in_changes_between_members_as_percent_of_their_mean_size": 2.4}, "HSE06 against r²SCAN+rVV10": {"on_each_member's_sign": {"agree": 4, "disagree": 0}, "on_each_pair's_order": {"agree": 6, "disagree": 0}, "mean_difference": -0.375, "mean_absolute_difference_as_percent_of_the_mean_size": 9.8, "mean_absolute_difference_in_changes_between_members_as_percent_of_their_mean_size": 23.9}}}]}